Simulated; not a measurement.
{"material": "amorphous Zr₅₀N₄₀Ta₁₀", "nominal_atomic_percent": {"N": 40.0, "Ta": 10.0, "Zr": 50.0}, "how_its_cells_were_made": "The learned potential PET-MAD-S 1.6 cooled 6 melts of about 100 atoms (starting temperature 3900 to 4500 K) at 90 to 810 K/ps, with its pressure corrected to DFT's, to 45% of their starting temperature, and then to 300 K in a few ps. VASP, in r²SCAN at one k-point, without spin, then relaxed each glass's atoms and volume at 0 K. Springs keep nitrogen atoms from pairing while a cell is hot, so a real melt might lose that nitrogen as gas. So fast a quench leaves more disorder than a real glass has, and the composition may really crystallise or unmix.", "cells": 6, "density": {"method": "The volume that VASP's r²SCAN gave after the learned potential's quench.", "known_error": "Against 31 measured amorphous metals it was 3% high on average, and its root-mean-square error in a change was 9%.", "g_per_cm3": 7.6}, "resistivity": {"method": "Calculated by the Kubo–Greenwood formula, in r²SCAN without spin, by our plane-wave PAW DFT code, at 500 eV on a shifted 3×3×3 mesh. The formula's delta function is broadened to a half-width of 0.1 eV at 1/e of its height. The cells' conductivities are averaged over the axes and then over the cells. The structure is VASP's relaxed one, with no thermal motion, so the temperature enters only by the Fermi function. Spin–orbit coupling, localisation beyond the cell, and a real sample's impurities, voids and surfaces are left out.", "known_error": "It narrowly missed our bar on 93 measured amorphous metals with under 40% of Mn, Fe and Co. It was about 10% low on average, and the root-mean-square error of the logarithm was 26% (32% among films), against 53% for one constant. By a split made afterwards, the 71 that are based on transition metals give 21% against 28%, with 83% of clearly different pairs in the right order, where our bar is 85%. All ten that measure over 300 µΩ cm came out at 0.4 to 0.7 of that. Only one of the 93 held nitrogen, and none was a boride or phosphide of an early transition metal.", "numerical_tests": "In tests on other cells, a 4×4×4 mesh moved seven resistivities by −2 to +7%. In PBEsol, 200 atoms moved three glasses' by about 1%, and raised a better conductor's by 19%. Our own sum on VASP's matrix elements agreed within 3% in three cells, in r²SCAN and PBEsol.", "cautions": ["Some of these results are doubtful; see the notes after them."], "at_300_k_microohm_cm": 291.0, "its_standard_error_over_the_cells": 8.0, "by_cell_microohm_cm": {"1": 266.0, "2": 287.0, "3": 273.0, "4": 313.0, "5": 315.0, "6": 301.0}, "at_other_broadenings_microohm_cm": {"0.05 eV": 317.0, "0.2 eV": 277.0, "0.4 eV": 260.0}, "notes_on_the_results": {"cautions": ["In cells 5 and 6, Bragg reflections are stronger than in most of our glasses, and such partial order can lower the resistivity.", "In cells 2, 3, 4, 5 and 6, the program found no broadening at which the conductivity is level at 300 K.", "The ten checked alloys that were calculated at over 200 µΩ cm came out at 0.5 to 1.4 of their measured values, and mostly too low."]}}, "thermal_conductivity": {"method": "The electrons' part is from the same Kubo–Greenwood sums, in r²SCAN without spin, by our plane-wave PAW DFT code. The vibrations' part is by the harmonic theory of Allen and Feldman, in r²SCAN without spin, by our plane-wave PAW DFT code. That relaxed the atoms of cells 1 and 2 again, and found the force constants by perturbation theory, at 500 eV and Γ with the levels smeared by 0.2 eV. They were interpolated to 4×4×4 wavevectors, and the theory's delta function was given a standard deviation of 0.75 to 0.76 meV. The structure is frozen at every temperature. Anharmonicity and the long free paths of sound waves are left out.", "known_error": "It failed our check on 17 totals from laboratories, with a root-mean-square error of the logarithm of 44%, against 42% for a guess from one resistivity for all. Without one paper's three Fe–Sn films, whose values are indirect, those are 27 and 39%. By a split made afterwards, the seven non-magnetic ones, all bulk glasses of Zr or Pd, give 9 and 15%, but are too few to judge by. The electrons' part has the resistivity's error. In five non-magnetic glasses the vibrations' part was 0.4 to 0.8 of what the measured total leaves after the Wiedemann–Franz law. Only room temperature was compared.", "total_at_300_k_w_per_m_k": 3.1, "electrons_part_at_300_k_w_per_m_k": 2.54, "their_lorenz_number_v2_per_k2": 2.47e-08, "vibrations_part_at_300_k_w_per_m_k": 0.56, "total_by_temperature_w_per_m_k": {"100 K": 1.23, "150 K": 1.73, "200 K": 2.2, "250 K": 2.65, "300 K": 3.1, "400 K": 4.01, "500 K": 4.93, "600 K": 5.87}}, "thermopower": {"method": "The same Kubo–Greenwood sums, in r²SCAN without spin, by our plane-wave PAW DFT code.", "known_error": "It isn't converged in the mesh or the broadening, and halving or doubling that flipped its sign in about a third of 270 alloys. In three papers' nine glasses, eight of them based on Ca or Ga, its sign was right, and its root-mean-square error was 4 µV/K, against 6 for guessing zero. It didn't follow their changes with composition.", "at_300_k_microvolt_per_k": 0.8, "its_standard_error_over_the_cells": 1.0, "at_other_broadenings_microvolt_per_k": {"0.05 eV": 3.3, "0.2 eV": -1.4}}, "density_of_states": {"method": "Our sums over the same levels, in r²SCAN without spin, by our plane-wave PAW DFT code, each broadened by exp(−x²/s²) with s = 0.15 eV, and counting both spins.", "known_error": "It wasn't checked against measurements. A measured Sommerfeld coefficient is larger than the bare one, by the electrons' coupling to vibrations and spins.", "at_the_fermi_level_per_ev_and_atom": 0.43, "bare_sommerfeld_coefficient_mj_per_k2_and_mole_of_atoms": 1.0, "by_depth_below_the_fermi_level_per_ev_and_atom": {"0.5 eV": 0.54, "1 eV": 0.59, "1.5 eV": 0.58, "2 eV": 0.4, "2.5 eV": 0.17, "3 eV": 0.16, "3.5 eV": 0.44, "4 eV": 0.64, "4.5 eV": 0.85, "5 eV": 0.91, "5.5 eV": 0.76, "6 eV": 0.62, "6.5 eV": 0.39, "7 eV": 0.1, "7.5 eV": 0.0, "8 eV": 0.0}}, "thermodynamics": {"method": "Our harmonic sums over the modes of cells 1 and 2, in r²SCAN without spin, by our plane-wave PAW DFT code, at constant volume and with no part for electrons or spins.", "known_error": "They weren't checked against measurements. They leave out anharmonicity, expansion, the glass transition and the configurational entropy.", "heat_capacity_j_per_g_k": {"100 K": 0.15, "150 K": 0.211, "200 K": 0.252, "250 K": 0.28, "300 K": 0.299, "400 K": 0.322, "500 K": 0.335, "600 K": 0.342}, "vibrational_entropy_at_300_k_j_per_k_and_mole_of_atoms": 24.3, "zero_point_energy_mev_per_atom": 53.4}, "notes_on_the_results": {"remarks": ["4 of the 6 melts showed Bragg peaks at first, and ended amorphous only when cooled again, faster."]}, "run_times": ["r²SCAN ground state and Kubo–Greenwood sums in our DFT code, 6 runs (100 atoms): 163 to 200 s each on 16 vCPUs (AMD EPYC).", "r²SCAN relaxation, perturbation theory and Allen–Feldman sums in our DFT code, 2 runs (100 atoms): 490 to 514 s each on 16 vCPUs (AMD EPYC)."]}